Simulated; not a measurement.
{"formula": "FeGe", "space_group": "P6/mmm", "property": "relaxed structure and ground state", "method": {"name": "rVV10", "program": "VASP 6.6.1", "in_general": "The crystal is relaxed with density functional theory in VASP, a plane-wave PAW code, using rVV10, a nonlocal van der Waals functional, with spin. DFT starts from a learned potential's guess (PET-MAD or PET-OMat) where that lies near the starting structure, and from the starting structure too where the guess goes far. A few collinear magnetic orders are tried wherever a moment survives, and the relaxation keeps the starting symmetry unless such an order lowers it. All this is at 0 K, for perfectly ordered crystals, without zero-point energy, spin–orbit coupling or a Hubbard U. VASP gives the energies, forces and stresses, and our own optimiser moves the atoms and the cell, with the stress corrected for the finite cutoff.", "caveats": ["This functional's exchange is a GGA's, which makes a magnetic insulator's gap far too narrow, or closes it. In our test rev-vdW-DF2 gave NiCl₂ 1.0 eV, where HSE06 gave 4.2."]}, "notes": ["This functional's exchange is a GGA's, which makes a magnetic insulator's gap far too narrow, or closes it. In our test rev-vdW-DF2 gave NiCl₂ 1.0 eV, where HSE06 gave 4.2."], "structure": {"cell": {"a": 4.991, "c": 4.095}, "sites": [["Fe", "3f", 0.5, 0, 0], ["Ge", "1a", 0, 0, 0], ["Ge", "2d", "1/3", "2/3", 0.5]], "relaxed_in": "rVV10", "starting_structure": "a calculated one from the Materials Project", "before_relaxation": {"space_group": "P6/mmm", "cell": {"a": 4.998, "c": 4.116}, "sites": [["Fe", "3f", 0.5, 0, 0], ["Ge", "1a", 0, 0, 0], ["Ge", "2d", "1/3", "2/3", 0.5]]}}, "values": {"volume_Å3_per_atom": 14.72, "density_g_per_cm3": 7.24, "formation_energy_eV_per_atom": -0.059, "band_gap_eV": 0.0, "magnetic_order": "antiferromagnetic", "net_spin_moment_μB_per_formula_unit": 0.0, "largest_atomic_spin_moment_μB": 1.49}, "notes_on_the_results": {"notes": ["Relaxed FeGe: space group P6/mmm, 6 atoms in the primitive cell, 14.72 Å³ per atom, 7.24 g/cm³", "Neighbours: Fe has 4 Fe at 2.50 Å and 6 Ge at 2.50 Å. Ge1 has 6 Fe at 2.50 Å. Ge2 has 6 Fe at 2.50 Å and 3 Ge at 2.88 Å.", "Formation energy: −0.059 eV per atom, from ferromagnetic bcc Fe (space group Im-3m) and Ge (space group Fd-3m).", "Magnetism: antiferromagnetic, with no net moment. Spins are parallel out to 2.50 Å, and opposed in all of the Fe–Fe pairs at 4.10 Å and in none at 4.32 Å. The spins form alternating (001) layers, 4.1 Å apart. The moments within atomic spheres, whose radii are about 0.4 of each atom's shortest bond and so grow with it, are Fe ±1.49, Ge1 ±0.08 μB.", "This is the lowest state found from 14 collinear starts. On the structure relaxed from parallel spins, rougher runs with fewer k-points give the states these energies in meV per Fe, by the share of Fe–Fe pairs that are opposed: this order (none at 2.50 Å, all at 4.08 Å and none at 4.33 Å), −9.8; parallel, 0; 1/3 at 2.50 Å, all at 4.08 Å and 2/3 at 4.33 Å, +75; 1/3 at 2.50 Å, none at 4.08 Å and 2/3 at 4.33 Å, +80. With each relaxed and with the full k-points, this state lies 8.8 meV per Fe below parallel spins. The list leaves out further states, from +106 up.", "Band gap (rVV10): none, so it is a metal. The density of states at the Fermi level, averaged over about 0.1 eV, is 0.74 per eV per atom."]}, "run_times": {"this_calculation": ["VASP, rVV10 single point, 19 runs: from 40 s (6 atoms, 392 k-points, light settings) to 7.4 min (12 atoms, 192 k-points, spin-polarised, light settings) on 16 vCPUs, summing to 69 min.", "The learned potential PET-OMat, finite-difference Hessian to precondition DFT's relaxation, 7 runs: from 8 s to 11 s (both of those: 12 atoms) on 4 vCPUs (AMD EPYC), summing to 67 s.", "VASP, rVV10 relaxation, 7 runs (spin-polarised): from 3.4 min (6 atoms, 288 k-points, 3 steps) to 24 min (12 atoms, 120 k-points, 4 steps) on 16 vCPUs, summing to 96 min.", "VASP, rVV10 single point with band energies (12 atoms, 320 k-points, bands at 88 k-points, spin-polarised): 13 min on 16 vCPUs (AMD EPYC).", "Together these used 48 vCPU-hours."]}}